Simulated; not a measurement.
{"material": "amorphous SiO₂/largely crystalline HfO₂ with an oxide layer of 50% Al and 50% Ga", "family": "dipole layers between amorphous silica and largely crystalline hafnia", "design": {"dopant": "Ga", "codopant": "Al", "share": 50}, "added_cations_1e14_per_cm2": {"Al": 3.63, "Ga": 3.63}, "method": "Learned potentials made this structure. NEP89 quenched the two films, and PET-MAD relaxed them, and then, with every mass set to 25 u, melted the middle of the stack at 5000 K, held it at 3200 K for 4.5 ps, cooled it to 1400 K in 9 ps and then to 100 K, and relaxed it. r²SCAN at 500 eV (PAW, Γ point, dipole correction) then relaxed it for up to 12 steps, towards 0.12 eV/Å. Atoms tagged 0 stayed where the potentials put them, and those tagged 2 moved as one body. The undoped stacks' and crystalline oxides' values were calculated beforehand in the DFT code, with the same PAW files. A threshold shift is the vacuum step of a blank, which is the same stack with a layer of HfO₂, less this stack's.", "check_against_measurements": "This method missed its check: for six elements, differences between mean shifts were 0.32 V off, where 0.25 was allowed and predicting no change gives 0.44. That supports a large change's direction, and not its size. The other quantities are unchecked. Measured with Al alone, in other stacks: +40 mV for each 10¹⁴/cm² (Suarez-Segovia et al., IEEE Electron Device Letters), and +0.12 V for 0.56 nm of its oxide (Zheng et al., IEEE Transactions on Electron Devices, 2022). No measured shift was compared for Ga.", "limits": "There is no silicon channel, gate metal or fixed charge, and the layer was put at the interface by hand. The potentials have no explicit long-range electrostatics. PET-MAD's energies favour large dipoles more than r²SCAN's do, so it probably exaggerates differences between layers. The slab's free faces can set its gap. The melt's height is fixed by an assumed volume for each oxide, which the added thickness mostly repeats.", "note": "This is one small glass. Its step scatters from glass to glass by 0.6 to 1.2 V, depending on the layer, so only the mean of many is a prediction. A state's shares are as the DFT code divides it among the atoms, and another division would give other shares.", "zero_of_the_shifts": "The blank only adds HfO₂ to HfO₂, which should shift nothing, yet its vacuum step lies 0.26 ± 0.05 V from that of the stack with no layer, for an unknown cause. So the zero of these shifts is unsure by about that much, and those from the blank were mostly more negative than the measured ones.", "threshold_shift_of_all_cells_V": {"mean": 0.173, "standard_error": 0.076, "cells": 128, "mean_from_the_stack_with_no_layer": 0.437}, "r2SCAN": {"vacuum_step_hafnia_less_silica_eV": -2.327, "slab_gap_eV": 3.835, "highest_filled_state_shares": {"Si": 0.02, "O": 0.96, "Hf": 0.0, "Ga": 0.01, "Al": 0.01}, "lowest_empty_state_shares": {"Si": 0.0, "O": 0.4, "Hf": 0.59, "Ga": 0.01, "Al": 0.0}, "threshold_shift_V": 0.235, "largest_force_left_eV_per_angstrom": 0.113, "dopants": {"Al": {"effective_coordination_number": 4.14, "oxygen_bond_angstrom": 1.79, "share_of_its_oxygens_on_Si": 0.43, "share_of_its_oxygens_on_Hf": 0.57}, "Ga": {"effective_coordination_number": 4.25, "oxygen_bond_angstrom": 1.877, "share_of_its_oxygens_on_Si": 0.39, "share_of_its_oxygens_on_Hf": 0.61}}, "Si_O_Si_bridges": 41, "oxygens_on_one_Si": 14, "O_O_bonds": 0}, "structure_from_the_learned_potentials": {"cell_angstrom": [10.5, 10.5, 29.0], "elements": "Si O Si Si Si O O O O Si O O Si O O O O O Si O O Si O O Si Si O Si O Si O O O O Si O O Si O Si O O O Si Si O Si Si Si O Si O O O Si O O O O O O O O Si O O O O O Si O O O Hf Hf Hf Hf Hf Hf O Hf O Hf O O O O O Hf Hf O O O O Hf O O O Hf O O O O O Hf O O O O Hf Hf Hf Hf O O O O O O O O Hf O Hf O O O Hf O O O O Hf O O O O Hf O Hf O O Hf O O O O Ga O O Al Ga O Ga Al O O O Al O Ga O O Al", "tags": "11110110001110111110001100100110001001000111100100111100011001000011011112122121111121212221122221111212121121221211221111211221112211222222122211111111111111111111", "positions_angstrom": [[9.238, 8.628, 12.004], [4.549, 6.883, 12.447], [5.72, 6.236, 11.513], [2.694, 7.93, 9.573], [8.864, 7.868, 6.607], [6.1, 1.301, 15.257], [10.128, 7.304, 12.122], [5.533, 2.681, 6.944], [7.373, 4.471, 6.304], [2.384, 2.802, 9.16], [2.85, 9.314, 13.346], [5.631, 2.378, 12.855], [6.017, 0.897, 12.217], [10.433, 10.126, 8.835], [3.458, 9.402, 9.69], [8.823, 1.168, 10.067], [8.503, 8.553, 10.569], [3.199, 1.606, 9.919], [7.731, 7.458, 9.663], [9.747, 3.645, 5.656], [7.304, 3.575, 8.749], [9.928, 2.061, 6.036], [0.559, 4.72, 12.076], [8.297, 8.704, 13.336], [4.35, 5.27, 9.064], [6.373, 3.944, 7.455], [9.95, 10.091, 11.978], [0.784, 9.171, 7.823], [3.167, 4.187, 8.945], [0.118, 6.011, 12.955], [1.49, 1.543, 16.286], [6.188, 0.344, 5.926], [8.029, 0.079, 7.771], [1.421, 7.861, 8.509], [0.054, 3.433, 11.251], [2.064, 2.247, 7.697], [4.922, 0.519, 8.278], [5.956, 2.698, 14.405], [10.311, 8.581, 6.686], [8.949, 4.845, 6.437], [3.718, 6.763, 9.144], [1.597, 6.601, 13.56], [6.829, 5.612, 12.544], [8.526, 4.514, 9.284], [4.206, 0.354, 9.698], [1.906, 10.106, 7.14], [2.13, 1.106, 6.563], [9.133, 0.954, 11.641], [5.07, 1.144, 6.778], [5.334, 5.141, 7.796], [3.947, 10.272, 13.996], [2.048, 7.626, 10.989], [5.416, 0.591, 10.761], [8.182, 5.94, 9.903], [7.746, 10.481, 6.165], [3.649, 1.097, 5.98], [9.071, 6.394, 5.932], [5.135, 5.074, 10.49], [5.335, 10.265, 13.152], [9.815, 1.931, 7.665], [0.899, 1.515, 5.565], [4.294, 9.632, 15.492], [9.45, 4.824, 7.994], [9.256, 0.728, 8.604], [8.181, 7.773, 8.092], [7.981, 8.925, 5.726], [9.181, 3.769, 10.508], [9.557, 8.282, 15.64], [8.751, 1.072, 5.448], [8.341, 9.062, 14.912], [6.268, 7.398, 10.413], [1.118, 3.055, 10.113], [1.89, 8.818, 19.955], [7.047, 9.074, 23.123], [3.782, 8.362, 19.522], [8.797, 6.49, 22.024], [5.294, 1.238, 22.021], [6.928, 7.21, 19.171], [5.295, 6.488, 22.025], [3.88, 7.051, 15.392], [7.095, 3.458, 19.648], [5.829, 6.888, 17.427], [7.823, 1.78, 16.26], [5.017, 3.613, 15.373], [1.794, 10.369, 23.492], [8.603, 1.311, 19.879], [0.05, 5.081, 21.545], [5.132, 3.973, 19.255], [0.046, 9.077, 23.124], [1.795, 6.488, 22.028], [0.042, 10.331, 21.54], [9.581, 1.866, 17.227], [7.172, 5.237, 18.651], [3.544, 10.326, 21.537], [0.046, 3.824, 23.125], [7.047, 2.351, 21.733], [1.793, 2.675, 23.549], [3.154, 7.261, 17.94], [2.002, 5.606, 18.049], [6.836, 0.376, 17.457], [6.708, 5.663, 15.399], [8.797, 7.926, 23.551], [1.873, 1.927, 19.725], [5.295, 10.367, 23.494], [7.126, 10.42, 19.394], [0.047, 7.607, 21.733], [0.619, 4.094, 18.419], [9.095, 3.684, 19.763], [8.794, 10.367, 23.498], [3.814, 2.477, 19.146], [8.797, 1.239, 22.023], [3.546, 9.074, 23.122], [0.004, 8.576, 19.556], [1.795, 7.928, 23.552], [0.108, 10.345, 18.442], [5.152, 6.719, 19.995], [7.048, 10.324, 21.538], [3.545, 7.6, 21.736], [3.921, 9.6, 17.874], [8.969, 6.601, 19.957], [5.764, 9.012, 19.513], [0.248, 0.117, 16.497], [0.045, 2.359, 21.731], [3.052, 2.665, 15.672], [1.379, 6.131, 16.159], [7.047, 7.601, 21.734], [8.793, 5.117, 23.495], [5.679, 4.762, 17.235], [3.463, 1.288, 14.307], [1.528, 6.109, 19.926], [5.296, 2.675, 23.548], [3.542, 5.074, 21.542], [10.41, 2.192, 19.052], [5.49, 1.465, 19.86], [7.043, 5.075, 21.54], [3.545, 2.352, 21.734], [5.294, 5.116, 23.498], [3.544, 3.823, 23.125], [8.797, 2.675, 23.551], [1.793, 1.24, 22.02], [4.133, 1.756, 17.34], [5.296, 7.926, 23.548], [7.046, 3.823, 23.123], [1.795, 5.118, 23.504], [2.495, 4.192, 14.665], [8.339, 8.873, 19.175], [7.51, 3.294, 14.571], [10.203, 5.212, 19.678], [6.883, 8.725, 15.491], [7.644, 0.868, 12.302], [3.27, 8.496, 16.556], [2.927, 7.712, 12.52], [6.963, 3.085, 17.551], [5.07, 0.222, 16.832], [0.42, 7.571, 16.367], [3.422, 4.248, 17.501], [9.417, 5.562, 13.949], [1.547, 8.964, 16.233], [7.698, 5.122, 13.998], [10.103, 2.156, 12.168], [5.812, 7.266, 15.569], [0.186, 7.29, 18.064], [8.869, 0.125, 15.339], [2.562, 5.882, 14.863]]}, "structure_after_r2SCAN": {"cell_angstrom": [10.5, 10.5, 29.0], "elements": "Si O Si Si Si O O O O Si O O Si O O O O O Si O O Si O O Si Si O Si O Si O O O O Si O O Si O Si O O O Si Si O Si Si Si O Si O O O Si O O O O O O O O Si O O O O O Si O O O Hf Hf Hf Hf Hf Hf O Hf O Hf O O O O O Hf Hf O O O O Hf O O O Hf O O O O O Hf O O O O Hf Hf Hf Hf O O O O O O O O Hf O Hf O O O Hf O O O O Hf O O O O Hf O Hf O O Hf O O O O Ga O O Al Ga O Ga Al O O O Al O Ga O O Al", "tags": "11110110001110111110001100100110001001000111100100111100011001000011011112122121111121212221122221111212121121221211221111211221112211222222122211111111111111111111", "positions_angstrom": [[9.275, 8.577, 11.995], [4.579, 6.814, 12.451], [5.752, 6.193, 11.501], [2.69, 7.927, 9.566], [8.864, 7.868, 6.607], [6.154, 1.175, 15.227], [10.177, 7.262, 12.128], [5.533, 2.681, 6.944], [7.373, 4.471, 6.304], [2.384, 2.802, 9.16], [2.866, 9.223, 13.316], [5.636, 2.289, 12.848], [6.031, 0.817, 12.198], [10.433, 10.126, 8.835], [3.441, 9.402, 9.691], [8.832, 1.15, 10.076], [8.538, 8.511, 10.568], [3.214, 1.616, 9.923], [7.744, 7.439, 9.656], [9.747, 3.645, 5.656], [7.304, 3.575, 8.749], [9.928, 2.061, 6.036], [0.587, 4.663, 12.053], [8.322, 8.61, 13.319], [4.35, 5.27, 9.064], [6.373, 3.944, 7.455], [9.972, 10.049, 11.987], [0.784, 9.171, 7.823], [3.167, 4.187, 8.945], [0.15, 5.948, 12.933], [1.531, 1.377, 16.266], [6.188, 0.344, 5.926], [8.029, 0.079, 7.771], [1.421, 7.861, 8.509], [0.049, 3.385, 11.239], [2.064, 2.247, 7.697], [4.922, 0.519, 8.278], [5.992, 2.581, 14.392], [10.311, 8.581, 6.686], [8.949, 4.845, 6.437], [3.718, 6.763, 9.144], [1.642, 6.498, 13.535], [6.859, 5.546, 12.517], [8.531, 4.502, 9.28], [4.198, 0.348, 9.69], [1.906, 10.106, 7.14], [2.13, 1.106, 6.563], [9.143, 0.906, 11.642], [5.07, 1.144, 6.778], [5.334, 5.141, 7.796], [3.983, 10.154, 13.961], [2.05, 7.591, 10.976], [5.418, 0.544, 10.747], [8.195, 5.925, 9.908], [7.746, 10.481, 6.165], [3.649, 1.097, 5.98], [9.071, 6.394, 5.932], [5.151, 5.051, 10.474], [5.369, 10.16, 13.118], [9.815, 1.931, 7.665], [0.899, 1.515, 5.565], [4.343, 9.492, 15.44], [9.45, 4.824, 7.994], [9.256, 0.728, 8.604], [8.181, 7.773, 8.092], [7.981, 8.925, 5.726], [9.182, 3.749, 10.505], [9.64, 8.204, 15.612], [8.751, 1.072, 5.448], [8.383, 8.946, 14.893], [6.286, 7.376, 10.419], [1.101, 3.007, 10.097], [1.968, 8.627, 19.9], [7.108, 8.855, 23.067], [3.867, 8.159, 19.466], [8.858, 6.271, 21.968], [5.356, 1.019, 21.965], [7.0, 7.009, 19.128], [5.356, 6.269, 21.969], [3.935, 6.9, 15.358], [7.153, 3.254, 19.595], [5.884, 6.716, 17.397], [7.889, 1.663, 16.2], [5.063, 3.476, 15.384], [1.855, 10.15, 23.436], [8.658, 1.111, 19.835], [0.111, 4.862, 21.489], [5.18, 3.77, 19.213], [0.107, 8.858, 23.068], [1.856, 6.269, 21.972], [0.103, 10.112, 21.484], [9.628, 1.68, 17.192], [7.214, 5.045, 18.626], [3.605, 10.107, 21.481], [0.107, 3.606, 23.07], [7.108, 2.132, 21.678], [1.854, 2.456, 23.493], [3.196, 7.08, 17.894], [2.027, 5.442, 17.976], [6.907, 0.228, 17.407], [6.755, 5.517, 15.357], [8.858, 7.707, 23.495], [1.925, 1.702, 19.693], [5.356, 10.148, 23.438], [7.2, 10.212, 19.321], [0.108, 7.388, 21.678], [0.688, 3.884, 18.374], [9.15, 3.482, 19.714], [8.855, 10.148, 23.442], [3.872, 2.267, 19.116], [8.858, 1.02, 21.967], [3.607, 8.855, 23.066], [0.092, 8.394, 19.503], [1.856, 7.709, 23.496], [0.166, 10.161, 18.389], [5.21, 6.511, 19.943], [7.109, 10.105, 21.482], [3.606, 7.382, 21.68], [4.045, 9.398, 17.827], [9.031, 6.39, 19.906], [5.844, 8.813, 19.499], [0.292, -0.061, 16.439], [0.106, 2.14, 21.675], [3.081, 2.52, 15.652], [1.42, 5.972, 16.091], [7.108, 7.382, 21.678], [8.854, 4.898, 23.439], [5.709, 4.592, 17.224], [3.509, 1.167, 14.285], [1.567, 5.918, 19.87], [5.357, 2.456, 23.492], [3.603, 4.855, 21.486], [10.471, 1.984, 19.001], [5.549, 1.261, 19.811], [7.104, 4.856, 21.484], [3.606, 2.133, 21.678], [5.355, 4.897, 23.442], [3.605, 3.604, 23.069], [8.858, 2.456, 23.495], [1.854, 1.021, 21.964], [4.176, 1.575, 17.304], [5.357, 7.707, 23.492], [7.107, 3.604, 23.067], [1.856, 4.899, 23.448], [2.548, 4.048, 14.634], [8.41, 8.673, 19.103], [7.552, 3.174, 14.532], [10.257, 5.0, 19.622], [6.947, 8.564, 15.499], [7.655, 0.79, 12.296], [3.34, 8.337, 16.517], [2.953, 7.626, 12.489], [7.018, 2.924, 17.511], [5.148, 0.068, 16.763], [0.484, 7.427, 16.315], [3.458, 4.081, 17.462], [9.447, 5.485, 13.925], [1.622, 8.806, 16.208], [7.732, 5.014, 13.952], [10.093, 2.123, 12.178], [5.864, 7.106, 15.537], [0.25, 7.109, 18.002], [8.898, 0.001, 15.292], [2.622, 5.74, 14.805]]}, "run_times": ["melt and quench of 2 cells with the learned potential PET-MAD, 64 runs (164 atoms): 2,013 to 5,082 s each on 4 vCPUs (AMD EPYC, Intel Xeon).", "r²SCAN relaxation, 128 runs (164 atoms): 107 to 628 s each on 16 vCPUs (AMD EPYC, Intel Xeon).", "HSE06 single point, 4 runs (164 atoms): 346 to 918 s each on 16 vCPUs (AMD EPYC, Intel Xeon)."]}